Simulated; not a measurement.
{"formula": "ZrAg2Zn", "space_group": "P4mm", "property": "optical response and colour of a metal", "method": {"name": "r²SCAN", "program": "dft", "known_error": "In our tests on 21 metals, its reflectance near 633 nm missed the measured one by 4 percentage points in the median, but by 19 to 28 in copper, TiN and AuAl₂, and in an earlier test by 38 in VN."}, "notes": ["The spectrum is that of independent particles, without local fields or spin–orbit coupling. The free electrons' damping isn't calculated, but taken as 0.1 eV. The transitions between bands are smeared by 0.1 eV, and their lifetimes, which would smooth peaks and dips, are left out.", "A reflectance is a flat surface's at normal incidence, and the colour is that of its mirror reflection in daylight. They and ε are means over polarisations. The film is free-standing and has that mean ε, and the sunlight is AM1.5G. The sphere is far smaller than the wavelength, and a value for a range is a mean over photon energy. The dip is the lowest clear local minimum from 390 to 750 nm, and its place is only rough.", "r²SCAN puts the filled d bands of Ag too high, so any transitions from them begin too low, in a true metal by some tenths of an eV.", "The lowest plasmon is taken as the first energy at which ε₁ rises through zero with an ε₂ under 2, or under 5 if that zero is sharp. The strongest peak of energy loss can lie far higher. Over 8 eV ε₁ often grazes zero, so the plasmon can be many eV wide, and another zero could have counted. Its energy hasn't been tested against measurement."], "values": {"unscreened_plasma_energy_of_free_electrons_eV": 4.74, "least_unscreened_plasma_energy_over_polarisations_eV": 3.78, "polarisation_of_plasmon_and_onset": "across c", "lowest_plasmon_eV": 11.95, "interband_onset_eV": null, "reflectance_percent": {"450 nm": 49, "550 nm": 58, "633 nm": 64, "650 nm": 65}, "permittivity_at_633_nm": {"ε1": -9.1, "ε2": 16}, "dip_in_reflectance": {"wavelength_nm": 400, "reflectance_percent": 38}, "interband_ε2": {"0.5 eV": 78, "0.75 eV": 54, "1 eV": 45, "1.25 eV": 25, "1.5 eV": 20, "2 eV": 15, "3 eV": 8.4, "5 eV": 6.6}, "plasmonic_quality_−ε1/ε2_at_633_nm": 0.57, "colour_CIELAB": {"L*": 80, "a*": 2, "b*": 10, "C*": 10}, "sunlight_absorbed_by_an_opaque_piece_percent": 37, "daylight_through_a_10_nm_film_percent": 33, "width_of_hyperbolic_range_eV": 0.0, "absorption_of_a_small_sphere_in_water_um2_per_um3": {"400 to 700 nm": 23, "700 to 1350 nm": 5.2}, "mean_interband_ε2_from_800_to_2500_nm": 42}, "structure": {"cell": {"a": 3.164, "c": 7.103}, "sites": [["Zr", "1a", 0, 0, 0], ["Ag", "1a", 0, 0, 0.4661], ["Ag", "1b", 0.5, 0.5, 0.7171], ["Zn", "1b", 0.5, 0.5, 0.2541]], "relaxed_in": "r²SCAN", "starting_structure": "a calculated one from the Alexandria database"}, "ground_state": {"method": "r²SCAN", "program": "dft", "energy_above_hull_meV_per_atom": 89, "magnetic_order": "none"}, "notes_on_the_results": {"notes": ["The free electrons' plasma energy is 4.74 eV (5.1 across c and 3.8 along c). The plasmon is given for light polarised across c, where the crystal conducts best. That polarisation's ε₁ first rises through zero at 2.95 eV, but with an ε₂ of 9.4 that is too damped to count as a plasmon. The lowest zero that is sharp, or has little loss, is the plasmon at 11.95 eV.", "Up to 8 eV, the mean ε₂ of the transitions between bands has a local peak of 12 at 4.2 eV. For light polarised across c, the ε₂ of the transitions between bands is already over 1 at 0.3 eV, the lowest energy that is looked at, so no onset is given. A clear window, in which it stays under 1 just above the plasmon, is looked for only where the plasmon lies under 5 eV.", "At 633 nm, depending on the polarisation, it reflects 61% across c and 70% along c, a contrast of 9 points.", "Between 0.5 and 5 eV, a small sphere of it in water absorbs with its most prominent peak at 2.86 eV, where its cross-section for each volume is 36 μm² per μm³ and ε is −1.9 + 6.3i for the polarisation that absorbs most. By 5 eV that cross-section has risen further, to 76. The sphere's plasmon needs ε₁ near −3.5 and a small ε₂.", "From 5.26 eV to 5.73 eV, ε₁ is negative for one polarisation and positive for another, and that is the widest of several such stretches. But to count as hyperbolic it has to be larger in size than ε₂ in both, and no such range is 0.05 eV wide. Within that stretch it comes nearest at 5.64 eV, where ε is −2.9 + 7.1i across c and 0.65 + 6.9i along c."]}, "run_times": {"this_property": ["r²SCAN single point with independent-particle optics (4 atoms, 784 k-points, 196-point k-mesh for the optics, 60 bands, k·p interpolation between the k-points): 37 s on 4 vCPUs (AMD EPYC)."]}}